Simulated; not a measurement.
{"formula": "Y5Nb2O12", "space_group": "C2/m", "property": "surface energy and band edges", "of": {"face": "(1 1 -1)", "termination": "Y, with 3 O at 0.22 Å beneath it as cut"}, "method": {"name": "r²SCAN on a slab, with HSE06 for the band edges that are marked so", "program": "dft"}, "notes": ["The cut breaks 10.6 Y–O (2.30 to 2.32 Å) and 3.5 Nb–O (2.01 Å) bonds per nm², for the two new faces together.", "The slab is bare and stoichiometric. A learned potential (PET-OMat) chose its cut and starting positions, from which r²SCAN relaxed it, with its middle held.", "The remaining notes are on the crystal's structure and ground state.", "r²SCAN can choose the wrong magnetic order, or give one to a crystal that really has none."], "caution": "Some of these results are doubtful; see the notes after them.", "values": {"surface_energy_J_per_m2": null, "ionisation_energy_eV": null, "electron_affinity_eV": null}, "structure": {"cell": {"a": 12.322, "b": 5.88, "c": 7.391, "beta": 107.58}, "sites": [["Y", "2a", 0, 0, 0], ["Y", "4i", 0.3021, 0, 0.1372], ["Y", "4i", 0.3095, 0, 0.6753], ["Nb", "4h", 0, 0.2369, 0.5], ["O", "4i", 0.0007, 0, 0.3043], ["O", "4i", 0.4993, 0, 0.6903], ["O", "8j", 0.1541, 0.2509, 0.074], ["O", "8j", 0.1652, 0.2652, 0.5846]], "relaxed_in": "r²SCAN", "starting_structure": "a calculated one from the Alexandria database", "slab": {"atoms": 114, "thickness_A": 27.1, "surface_cell": {"a": 6.83, "b": 8.59, "gamma": 74.6}}}, "ground_state": {"method": "r²SCAN", "program": "dft", "energy_above_hull_meV_per_atom": 17, "magnetic_order": "antiferromagnetic"}, "notes_on_the_results": {"notes": ["The slab, or the cell that it's set against, may not have kept the crystal's state of spins and orbitals, since the slab has under a quarter of that cell's gap. So its figures are unreliable, and none is given as a value.", "The remaining notes are on the crystal's structure and ground state.", "Where a spin is spread over several atoms, as here, the gap in r²SCAN was typically about half of HSE06's in our tests."], "on_the_method": {"known_error": "None applies, since it gives no value."}}, "run_times": {"this_property": ["The learned potential PET-OMat, first guess at the structure, which DFT may not use (38 atoms): 12 s on 4 vCPUs (AMD EPYC).", "The learned potential PET-OMat, screening and relaxations of candidate slabs, 5 runs: from 78 s (at most 96 atoms, 1 face) to 7.2 min (at most 200 atoms, 7 faces) on 16 vCPUs, summing to 17 min.", "r²SCAN relaxation in a fixed cell, 7 runs (spin-polarised, cell with vacuum): from 2.5 min (76 atoms, 6 k-points, 7 steps) to 13 min (228 atoms, 4 k-points, 10 steps) on 16 vCPUs, summing to 48 min.", "r²SCAN relaxation in a fixed cell, 2 runs (76 atoms, spin-polarised, cell with vacuum): 6 s (12 k-points, 7 steps) and 7 s (30 k-points, 2 steps) on one H100 GPU.", "r²SCAN single point, 16 runs: from 19 s (76 atoms, 4 k-points, cell with vacuum) to 10 min (76 atoms, 56 k-points, spin-polarised, cell with vacuum) on 16 vCPUs, summing to 53 min.", "r²SCAN single point (38 atoms, 99 k-points): 42 s on 4 vCPUs (AMD EPYC 9R45).", "r²SCAN single point (114 atoms, 48 k-points, spin-polarised, cell with vacuum): 20 min on 32 vCPUs (AMD EPYC).", "r²SCAN single point with band energies, 4 runs (spin-polarised): from 14 s (38 atoms, 18 k-points, bands at 1 k-point) to 14 min (228 atoms, 9 k-points, bands at 14 k-points, cell with vacuum) on 16 vCPUs (AMD EPYC), summing to 22 min.", "HSE06 single point with band energies (38 atoms, 18 k-points, bands at 7 k-points, spin-polarised): 70 s on 32 vCPUs (AMD EPYC).", "HSE06 single point, 2 runs (76 atoms, cell with vacuum): 32 min (4 k-points) and 1.7 h (9 k-points, spin-polarised) on 32 vCPUs (AMD EPYC).", "Together these used 119 vCPU-hours and 13 s of an H100.", "These runs were for 4 cuts of its faces together."]}}